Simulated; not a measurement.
{"formula": "Ba2CaIn2As4", "space_group": "C2/m", "property": "Bader charges", "method": {"name": "r²SCAN+rVV10, with Bader's analysis of the density", "program": "our DFT code", "known_error": "In our tests on over 100 crystals, our DFT code's and VASP's mean charges of an element differed by 0.01 e in the median, and by about 0.3 e at most, in perchlorates, where our DFT code's match a calculation with all the electrons."}, "notes": ["Sites are numbered by element in the order of the structure's list, and are given only where an element's atoms differ by 0.05 e or more.", "A Bader charge is not an oxidation state: in a salt it's usually smaller, and in an alloy it also counts how the atoms share the space.", "Our own script averages the atoms' charges, and gives any maximum of the density on a bond between two like atoms of a non-metal or metalloid to those atoms."], "caution": "The crystal's structure or ground state is in some doubt; see the notes after the results.", "structure": {"cell": {"a": 16.334, "b": 4.285, "c": 7.789, "beta": 108.65}, "sites": [["Ba", "4i", 0.1224, 0, 0.5502], ["Ca", "2a", 0, 0, 0], ["In", "4i", 0.3339, 0, 0.0109], ["As", "4i", 0.2136, 0, 0.2073], ["As", "4i", 0.4827, 0, 0.2579]], "relaxed_in": "r²SCAN+rVV10", "starting_structure": "a calculated one from the Alexandria database"}, "values": {"mean_charges_e": {"Ba": 1.35, "Ca": 1.43, "In": 0.65, "As": -1.36}, "charges_of_unlike_sites_e": {"As1": -1.23, "As2": -1.48}, "mean_basin_volumes_Å3": {"Ba": 28.6, "Ca": 14.4, "In": 21.8, "As": 35.8}}, "ground_state": {"method": "r²SCAN+rVV10", "program": "our DFT code", "energy_above_hull_meV_per_atom": 8, "magnetic_order": "none"}, "notes_on_the_results": {"notes": ["The remaining notes are on the crystal's structure and ground state.", "In r²SCAN+rVV10, a gap as narrow as this crystal's is often half the real one, or less."]}, "run_times": {"this_property": ["Our DFT code, r²SCAN+rVV10 single point with Bader charges (9 atoms, 160 k-points): 27 s on 4 vCPUs (AMD EPYC)."]}}